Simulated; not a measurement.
{"formula": "InSe", "space_group": "R3m", "property": "relaxed structure and ground state", "method": {"name": "r²SCAN0", "program": "dft", "in_general": "The crystal is relaxed with density functional theory in a plane-wave PAW code, using r²SCAN0, a hybrid of r²SCAN with a quarter of exact exchange, with spin. DFT starts from a learned potential's guess (PET-MAD or PET-OMat) where that lies near the starting structure, and from the starting structure too where the guess goes far. A few collinear magnetic orders are tried wherever a moment survives, and the relaxation keeps the starting symmetry unless such an order lowers it. All this is at 0 K, for perfectly ordered crystals, without zero-point energy, spin–orbit coupling, a Hubbard U or long-range dispersion forces. Here r²SCAN relaxes each crystal first and searches its magnetic orders. r²SCAN0 then relaxes it again on a coarser k-mesh, and its energy is corrected to the usual mesh by the change that r²SCAN shows between the two. In HSE06, where we tested it, that leaves an error of about 2 meV per atom in an insulator, and up to 20 in a metal. Where both functionals give a crystal no moments and a gap of over 0.15 eV, and r²SCAN shows that the coarser mesh displaces its structure, that is corrected in the same way."}, "values": {"volume_Å3_per_atom": 30.35, "density_g_per_cm3": 5.3, "formation_energy_eV_per_atom": -0.764, "band_gap_eV": 2.11, "least_direct_gap_eV": 2.11, "magnetic_order": "none"}, "structure": {"cell": {"a": 4.022, "c": 26.001}, "sites": [["In", "3a", 0, 0, 0], ["In", "3a", 0, 0, 0.107], ["Se", "3a", 0, 0, 0.2856], ["Se", "3a", 0, 0, 0.4881]], "relaxed_in": "r²SCAN0", "starting_structure": "a calculated one from the Materials Project", "before_relaxation": {"space_group": "R3m", "cell": {"a": 4.047, "c": 25.826}, "sites": [["In", "3a", 0, 0, 0], ["In", "3a", 0, 0, 0.1085], ["Se", "3a", 0, 0, 0.2845], ["Se", "3a", 0, 0, 0.4906]]}}, "notes_on_the_results": {"notes": ["Relaxed InSe: space group R3m, 4 atoms in the primitive cell, 30.35 Å³ per atom, 5.30 g/cm³", "Neighbours: In1 has 3 Se at 2.63 Å and 1 In at 2.78 Å [InSe₃, with angles of 100°]. In2 has 3 Se at 2.63 Å and 1 In at 2.78 Å [InSe₃, with angles of 100°]. Se1 has 3 In at 2.63 Å. Se2 has 3 In at 2.63 Å.", "The strongest bonds, judged by their lengths, form layers, and the shortest contact between those is Se–Se at 4.12 Å.", "Formation energy: −0.764 eV per atom, from tetragonal In (space group I4/mmm) and trigonal Se (space group P3_121).", "Magnetism: no moments.", "r²SCAN had relaxed the crystal to 30.77 Å³ per atom.", "Band gap (r²SCAN0): 2.11 eV, direct, at the zone-boundary point k = (0, 0, 1.5). On this structure r²SCAN's gap is 0.98 eV, and direct. Here k is in the reciprocal axes of the conventional cell."]}, "run_times": {"this_calculation": ["r²SCAN single point, 3 runs (4 atoms): from 3 s (81 k-points) to 6 s (392 k-points) on 4 vCPUs (AMD EPYC), summing to 14 s.", "r²SCAN relaxation, 2 runs (4 atoms): 6 s (100 k-points, 7 steps) and 7 s (392 k-points, 2 steps) on 4 vCPUs (AMD EPYC).", "r²SCAN0 relaxation (4 atoms, 81 k-points, 6 steps): 30 s on 16 vCPUs (AMD EPYC).", "r²SCAN single point with band energies, 2 runs (4 atoms, 242 k-points): 5 s (bands at 3 k-points) and 9 s (bands at 104 k-points) on 4 vCPUs (AMD EPYC).", "r²SCAN0 single point (4 atoms, 121 k-points): 9 s on 16 vCPUs (AMD EPYC).", "r²SCAN0 single point with band energies (4 atoms, 121 k-points, bands at 1 k-point): 17 s on 16 vCPUs (AMD EPYC).", "Together these used 18 vCPU-minutes."]}}